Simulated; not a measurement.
{"formula": "Mg4Au2Ge", "space_group": "R-3m", "property": "relaxed structure and formation energy", "method": {"name": "r²SCAN", "program": "dft", "known_error": "On alloys and other crystals with few anions or none in our tests, it missed measured formation enthalpies by 0.05 eV per atom and volumes by 1.5% on average. Its competing phases and elements may have used any of our builds. Put on one zero, their energies agreed within 0.13 meV per atom in nine of ten, but about one magnetic run in fifty ended in another state."}, "notes": ["A learned potential took the relaxation's first steps, and DFT finished it. No distortion of lower symmetry was looked for, except any that an order of spins or orbitals brings, so the crystal may be unstable against one.", "The values with spin–orbit coupling rest on a further run, with no atom moved. All the others leave it out.", "The hull is built from a list of measured and predicted phases of these elements, in the same method. Most of those were relaxed by a learned potential and then loosely by DFT, which in a few left the potential's cell as it was.", "In our tests the cohesive energies of 22 transition metals missed by 0.4 eV per atom on average, and a compound carries its elements' errors in proportion.", "The states at the Fermi level are averaged over about 0.1 eV.", "A label such as Mg1 counts that element's sites, in the structure's order.", "The formation energy is relative to hcp Mg, fcc Au and diamond Ge.", "Our list of phases has no other structure of this formula, so none was compared."], "values": {"formation_energy_eV_per_atom": -0.397, "energy_above_hull_meV_per_atom": 103, "cohesive_energy_eV_per_atom": 2.91, "band_gap_eV": 0.0, "states_at_fermi_level_per_eV_per_atom": 0.27, "unenhanced_sommerfeld_coefficient_mJ_per_K2_per_mol_of_atoms": 0.65, "density_g_per_cm3": 6.77, "volume_Å3_per_atom": 19.76, "magnetic_order": "none", "formation_energy_with_spin_orbit_eV_per_atom": -0.406, "band_gap_with_spin_orbit_eV": 0.0, "states_at_fermi_level_with_spin_orbit_per_eV_per_atom": 0.29, "dimensions_of_bonding": 3, "is_polar": false, "nearest_neighbours_Å": {"Mg–Au": 2.72, "Mg–Ge": 2.82}, "neighbours": {"Mg1": "4 Au (1 at 2.72 and 3 at 2.78 Å), 1 Ge at 2.98 Å and 6 Mg (3 at 3.17 and 3 at 3.26 Å)", "Mg2": "4 Au (3 at 2.81 and 1 at 3.11 Å), 3 Ge at 2.82 Å and 6 Mg (3 at 3.26 and 3 at 3.36 Å)", "Au": "8 Mg at 2.72 to 3.11 Å and 3 Ge at 3.33 Å", "Ge": "8 Mg (6 at 2.82 and 2 at 2.98 Å) and 6 Au at 3.33 Å"}, "lowest_mixture_of_other_formulas": [{"formula": "MgAu", "space_group": "Pm-3m", "share_of_atoms": 0.571, "formation_energy_eV_per_atom": -0.61, "structure_is_from": "the Materials Project"}, {"formula": "Mg2Ge", "space_group": "Fm-3m", "share_of_atoms": 0.429, "formation_energy_eV_per_atom": -0.351, "structure_is_from": "the Materials Project"}], "energy_above_that_mixture_meV_per_atom": 103}, "structure": {"cell": {"a": 4.536, "c": 23.283}, "sites": [["Mg", "6c", 0, 0, 0.1281], ["Mg", "6c", 0, 0, 0.3784], ["Au", "6c", 0, 0, 0.2447], ["Ge", "3a", 0, 0, 0]], "relaxed_in": "r²SCAN", "before_relaxation": {"source": "a calculated one from the Alexandria database", "space_group": "R-3m", "cell": {"a": 4.594, "c": 23.312}, "sites": [["Mg", "6c", 0, 0, 0.1283], ["Mg", "6c", 0, 0, 0.3784], ["Au", "6c", 0, 0, 0.2457], ["Ge", "3a", 0, 0, 0]]}}, "notes_on_the_results": {"notes": ["No moments survive from a start with parallel spins."]}, "run_times": {"relaxation_and_ground_state": ["The learned potential PET-MAD, first guess at the structure, which DFT may not use (7 atoms): 12 s on 4 vCPUs (AMD EPYC).", "r²SCAN single point, 4 runs (7 atoms): from 8 s (64 k-points, spin-polarised) to 16 s (784 k-points) on 4 vCPUs (AMD EPYC), summing to 43 s.", "r²SCAN relaxation (7 atoms, 256 k-points, 4 steps): 12 s on 4 vCPUs (AMD EPYC).", "r²SCAN relaxation (7 atoms, 784 k-points, 4 steps): 11 s on 16 vCPUs (AMD EPYC).", "r²SCAN single point with band energies (7 atoms, 392 k-points, bands at 180 k-points): 18 s on 4 vCPUs (AMD EPYC).", "r²SCAN single point with density of states (7 atoms, 196 k-points, 1,568-point k-mesh for the density of states): 13 s on 4 vCPUs (AMD EPYC).", "r²SCAN+SOC single point with density of states (7 atoms, 196 k-points, 1,568-point k-mesh for the density of states): 15 s on 16 vCPUs (AMD EPYC).", "Together these used 13 vCPU-minutes."]}}